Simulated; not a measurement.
{"formula": "Ca3Ni4Cu2", "space_group": "C2/m", "property": "plasma frequency and Fermi velocity", "method": {"name": "r²SCAN", "program": "The DFT code and BoltzTraP2 26.3.1", "known_error": "In our tests on 28 metals, its plasma frequencies missed the measured ones by 13% in the median and were mostly too high, most of all in the magnets Fe and FeSn, at 1.7 and 2.6 times the measured."}, "notes": ["BoltzTraP2 interpolated the bands from 988 irreducible k-points. The sums over the Fermi surface are at 300 K, without spin–orbit coupling. The plasma frequency is Drude's, unscreened. All electrons are taken to have one mean free path λ, which isn't calculated. Correlations that make electrons heavier are left out."], "values": {"plasma_frequency_eV": 3.46, "rms_fermi_velocity_1e5_m_per_s": 4.04, "resistivity_times_mean_free_path_1e-16_ohm_m2": 17.4, "lowest_plasma_frequency_eV": 2.96, "highest_plasma_frequency_eV": 3.98, "resistivity_times_mean_free_path_along_best_axis_1e-16_ohm_m2": 13.1, "resistivity_times_mean_free_path_along_worst_axis_1e-16_ohm_m2": 26.1}, "structure": {"cell": {"a": 9.946, "b": 4.09, "c": 7.953, "beta": 102.63}, "sites": [["Ca", "2a", 0, 0, 0], ["Ca", "4i", 0.3753, 0, 0.624], ["Ni", "4i", 0.0851, 0, 0.6331], ["Ni", "4i", 0.2469, 0, 0.9182], ["Cu", "4i", 0.3224, 0, 0.2278]], "relaxed_in": "r²SCAN", "starting_structure": "a calculated one from the Alexandria database"}, "ground_state": {"method": "r²SCAN", "program": "dft", "energy_above_hull_meV_per_atom": 14, "magnetic_order": "none"}, "notes_on_the_results": {"notes": ["The plasma frequency is 3.98 eV along b, 3.38 at 18° from [101] and 2.96 at 5° from [10−1], with a root mean square of 3.46. On their own k-mesh, these sums have 0.49 states per eV and atom at the Fermi level.", "The resistivity times λ is 13.1 × 10⁻¹⁶ Ω m² along b, 17.4 at 21° from [101] and 26.1 at 8° from [10−1], with a harmonic mean of 17.4."]}, "run_times": {"this_property": ["r²SCAN single point with band energies, 5 runs (9 atoms, 300 k-points): from 12 s (bands at 134 k-points) to 29 s (bands at 988 k-points) on 16 vCPUs (AMD EPYC), summing to 92 s.", "BoltzTraP2, band interpolation and Boltzmann transport, 3 runs (9 atoms): from 3 s (5 bands, 134 irreducible k-points) to 6 s (6 bands, 988 irreducible k-points) on 4 vCPUs (AMD EPYC), summing to 12 s.", "Together these used 25 vCPU-minutes."]}}